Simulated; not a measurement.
{"film": "amorphous Ga–Zn oxide (Ga:Zn = 5:1)", "defect": "an oxygen vacancy", "method": "Plane-wave PAW DFT in VASP 6.6.1, with the potentials In_d, Ga_d_GW, Zn, O and H, at 450 eV, in a periodic amorphous cell of about 72 metal atoms, made self-consistent at the one k-point (¼, ¼, ¼). Each run begins with a rough one in PBEsol, which in a charged cell gives a BRMIX warning, as it starts from neutral atoms. Every run is a single point at a structure that r²SCAN relaxed in our DFT code, in a cell that a learned potential had quenched. A defect's structure is a minimum from a search about one site. It needn't be the lowest there, nor its charge the stable one. The cell has one defect for about 100 O, and a uniform background cancels any charge. Its O are matched to the perfect film's by the least movement, which also names any vacant site, and a distance from the defect is from the nearest of that site and its H. The O K edge is the absorption of X-rays by one O's 1s electron, in the dipole approximation, as the mean of three polarisations. The cell is made self-consistent, without spin, with a whole 1s electron or half of one taken from that O and from the cell, in the meta-GGA r²SCAN or LAK. With that density held, the empty levels are found at four special k-points. A line's energy is its level, plus the cost in total energy of the whole hole in the same functional, plus one constant for each method, which puts crystalline ZnO's highest peak at 537.6 eV, the median of seven published spectra, which span 1.1 eV. Lines are Gaussians, 1 eV wide at half height, and there are no vibrations or excitations of a second electron. Everything is for 528 to 548 eV. The edge is where the cross-section first reaches 0.25 Mb, the mean energy is weighted by it, and a peak is a maximum that stands out by 3% of the highest. An initial-state shift is the depth of r²SCAN's 1s level with no hole, less the mean in the perfect cell. For that, the levels of the half of the atoms that lie furthest from the defect are aligned with the perfect cell's. The O is the hydroxyl's, or at a vacancy the one within 4 Å whose level the vacancy changes most, up or down. It's compared with the O at the same site of the perfect film. A film's spectrum would be the mean over all its O. In, Ga and Zn count as bonded to O within 2.65, 2.35 and 2.5 Å, and to H within 2.45, 2.2 and 2.25, and H to O within 1.3.", "film's_making": "The film is modelled by 8 cubic, periodic and stoichiometric cells of 174 atoms, with no surface and no hydrogen of their own. A learned potential cooled each from a melt, at 10 K/ps from 1,900 to 700 K, at no pressure. r²SCAN relaxed the cells to zero pressure, though a cube keeps a shear stress of about 1 GPa, and aged them: it put a vacancy (neutral, and +2) or a proton at each O, or a hydride beside each metal atom, relaxed, undid that and relaxed again, and kept any form that was over 0.04 eV lower with no O–O or metal–metal bond. A wider search can still find lower ones. A sputtered or ALD film isn't made so, and its structure may differ.", "known_errors": "At three sites in r²SCAN with a whole hole, a 3×3×3 mesh in place of the four k-points changed the cross-section by 1% on average, and moved the edge and peaks by at most 0.1 eV, though a faint peak can come or go. No larger cell was tried, and no second code has repeated a spectrum.", "lab_check": "Six measured peaks of crystalline β-Ga₂O₃, In₂O₃ and Mg(OH)₂ were compared with our nearest ones. On the scale that we had fixed beforehand, from the highest peaks of ZnO and MgO, r²SCAN's with a whole hole were 1.0 eV off on average, or 30% of the peaks' spacing, which misses our bar of 15%. That matched different peaks of MgO, so after seeing the spectra we set the scale here on ZnO alone. On it the miss is 0.5 eV (15%) with a whole hole in either functional, which is no fresh test. Half a hole does as well on the oxides, but gives no separate first peak in the hydroxide. The heights weren't checked, and we found no measured spectrum of a film like these or of a defect.", "series": "O K edges: oxygen vacancies in amorphous Ga–Zn oxide (Ga:Zn = 5:1)", "cell": {"name": "cell 6, site 129", "atoms_with_no_defect": "Ga60 Zn12 O102", "side_Å": 12.78, "film's_density_g/cm³": 5.2}, "charge": "0", "metals_about_the_vacant_site_in_the_perfect_film": "GaZn2", "atoms_within_4_Å_of_the_defect_or_described_below,_by_their_numbers_in_this_cell,_xyz_in_Å": "the vacant site: 0.00 0.00 0.00; Ga 37: -1.52 0.05 0.24; Zn 70: 0.35 -0.70 -1.40; O 120: -1.25 1.88 1.00; Zn 71: 2.28 0.74 0.61; O 146: 2.27 0.01 -1.36; O 99: 2.28 -0.66 2.02; O 95: -2.61 -0.77 1.57; O 172: -0.17 -0.01 -3.20; O 80: -3.04 0.27 -0.99; Ga 47: -0.21 1.98 2.56; O 168: 1.58 1.97 2.26; O 78: 0.58 -2.73 -1.98; O 123: 0.61 2.51 -2.30; Ga 7: -0.98 1.66 -2.98; O 156: -0.47 0.37 3.52; Ga 12: 1.06 -0.64 3.39; O 166: -1.66 -3.22 -0.02; Zn 68: 2.40 1.94 -2.07; O 81: 2.87 2.51 -0.24; O 164: -2.02 2.75 -1.75; Ga 11: -2.03 3.37 0.03; Ga 32: -1.12 -3.36 -1.73", "O": "atom 146", "is": "the most changed O within 4 Å", "neighbours_(and_how_many_O_each_metal_has)": "Ga at 1.84 Å (4 O), Zn at 2.04 Å (3 O), Zn at 2.06 Å (4 O), Zn at 2.10 Å (5 O)", "from_the_defect_Å": 2.65, "in_the_perfect_film": "Ga at 1.79 Å (4 O), Zn at 1.96 Å (4 O), Zn at 1.99 Å (4 O), Zn at 2.38 Å (5 O)", "moved_from_there_Å": 0.27, "initial-state_shift_in_r²SCAN_eV": 0.17, "of_which_the_change_from_the_perfect_film_eV": 0.5, "absorption_in_the_perfect_film": {"cross-section_in_Mb_at_every_0.5_eV_from_528_eV": {"r²SCAN, whole hole": "0.00 0.00 0.00 0.00 0.00 0.00 0.03 0.11 0.22 0.33 0.48 0.61 0.73 0.93 1.11 1.08 0.96 0.92 0.90 0.92 0.86 0.75 0.69 0.67 0.59 0.52 0.52 0.51 0.45 0.37 0.34 0.34 0.29 0.25 0.24 0.27 0.32 0.35 0.35 0.33 0.33", "r²SCAN, half a hole": "0.00 0.00 0.00 0.00 0.00 0.01 0.04 0.10 0.18 0.30 0.41 0.50 0.63 0.84 1.05 1.14 1.09 0.95 0.93 1.03 1.11 1.05 0.97 0.87 0.76 0.75 0.75 0.69 0.59 0.51 0.49 0.41 0.33 0.30 0.31 0.36 0.38 0.39 0.38 0.37 0.36", "LAK, whole hole": "0.00 0.00 0.00 0.00 0.00 0.01 0.05 0.14 0.23 0.35 0.50 0.63 0.77 0.99 1.10 1.00 0.90 0.86 0.83 0.85 0.82 0.72 0.66 0.63 0.55 0.50 0.51 0.49 0.42 0.35 0.33 0.33 0.29 0.25 0.24 0.28 0.33 0.35 0.34 0.33 0.33"}, "peaks_in_eV_(and_Mb)": {"r²SCAN, whole hole": "535.1 (1.12)", "r²SCAN, half a hole": "535.5 (1.14), 538.0 (1.11)", "LAK, whole hole": "535.0 (1.10)"}, "edge_eV": {"r²SCAN, whole hole": 532.16, "r²SCAN, half a hole": 532.31, "LAK, whole hole": 532.09}, "mean_energy_eV": {"r²SCAN, whole hole": 538.52, "r²SCAN, half a hole": 538.94, "LAK, whole hole": 538.45}}, "absorption_with_the_defect": {"cross-section_in_Mb_at_every_0.5_eV_from_528_eV": {"r²SCAN, whole hole": "0.00 0.00 0.00 0.00 0.00 0.00 0.02 0.11 0.22 0.32 0.67 1.02 1.01 0.93 1.01 1.03 0.90 0.81 0.76 0.72 0.76 0.71 0.57 0.52 0.53 0.55 0.61 0.63 0.55 0.45 0.37 0.35 0.34 0.31 0.28 0.28 0.33 0.36 0.34 0.33 0.31", "r²SCAN, half a hole": "0.00 0.00 0.00 0.00 0.00 0.01 0.03 0.10 0.18 0.30 0.52 0.82 0.99 1.10 1.18 1.12 1.02 0.93 0.81 0.81 0.97 0.97 0.79 0.68 0.64 0.69 0.80 0.82 0.72 0.58 0.50 0.47 0.41 0.36 0.34 0.37 0.40 0.40 0.38 0.36 0.34", "LAK, whole hole": "0.00 0.00 0.00 0.00 0.00 0.00 0.04 0.15 0.23 0.37 0.76 1.01 0.95 0.93 0.99 0.97 0.83 0.76 0.71 0.69 0.73 0.68 0.54 0.50 0.52 0.52 0.59 0.62 0.54 0.43 0.36 0.34 0.33 0.30 0.28 0.28 0.33 0.35 0.33 0.32 0.31"}, "peaks_in_eV_(and_Mb)": {"r²SCAN, whole hole": "533.7 (1.05), 535.3 (1.04), 538.1 (0.76), 541.3 (0.64), 546.5 (0.36)", "r²SCAN, half a hole": "535.0 (1.18), 538.2 (1.01), 541.3 (0.83), 546.0 (0.40)", "LAK, whole hole": "533.6 (1.01), 535.2 (1.00), 538.1 (0.73), 541.4 (0.62), 546.4 (0.35)"}, "edge_eV": {"r²SCAN, whole hole": 532.22, "r²SCAN, half a hole": 532.34, "LAK, whole hole": 532.17}, "mean_energy_eV": {"r²SCAN, whole hole": 538.48, "r²SCAN, half a hole": 538.81, "LAK, whole hole": 538.42}}, "change_from_the_perfect_film_eV": {"edge": {"r²SCAN, whole hole": 0.07, "r²SCAN, half a hole": 0.03, "LAK, whole hole": 0.08}, "mean energy": {"r²SCAN, whole hole": -0.04, "r²SCAN, half a hole": -0.13, "LAK, whole hole": -0.04}}, "run_times": ["r²SCAN ground state, with core levels and field gradients, in VASP, 2 runs (173 to 174 atoms): 408 to 424 s each on 16 vCPUs (AMD EPYC, Intel Xeon).", "r²SCAN single point with a core hole, and its absorption at that density, in VASP, 2 runs (173 to 174 atoms): 1,382 to 2,029 s each on 16 vCPUs (AMD EPYC).", "r²SCAN single point with half a core hole, and its absorption at that density, in VASP, 2 runs (173 to 174 atoms): 1,653 to 1,959 s each on 16 vCPUs (AMD EPYC, Intel Xeon).", "LAK single point with a core hole, and its absorption at that density, in VASP, 2 runs (173 to 174 atoms): 1,856 to 1,950 s each on 16 vCPUs (AMD EPYC).", "LAK ground state, with core levels and field gradients, in VASP, 2 runs (173 to 174 atoms): 576 to 816 s each on 16 vCPUs (AMD EPYC, Intel Xeon)."]}